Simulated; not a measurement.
{"guest": "F", "face": "RuAl(100)", "about": "F on the face and between the atoms under it. That bears on whether it gathers at the face of a growing film of RuAl, or is buried in it. The face was cut from the crystal with a = 2.99 Å, with Al outermost.", "coverage": "7 F atoms in the cell, or 9.8 on each nm². One goes under the face while the others stay on their sites.", "method": "Plane-wave PAW DFT in VASP 6.6.1, with its usual datasets at 450 eV. rev-vdW-DF2 made the structures, from the proposals of the learned potential PET-MAD. RPBE, BEEF-vdW and r²SCAN+rVV10 are single points on those, with all lengths scaled to each one's own lattice. The face is an ideal one, in a small cell with no other defect, and energies are electronic unless they say otherwise. The slab is Al40Ru32, 11.8 Å thick with its lowest 24 atoms held, in a cell of 0.72 nm² by 25.5 Å. Its k-mesh is 3×3 for structures and 4×4 shifted for energies, which are extrapolated from a Gaussian smearing of 0.2 eV, and have a dipole correction. The slab's runs have no spin, and each state was tested for a magnet from one start in rev-vdW-DF2. Against rev-vdW-DF2's, lengths are +1.0% in RPBE, +0.6% in BEEF-vdW, -0.4% in r²SCAN+rVV10. A depth is measured from the surface that a ball of radius 4 Å traces as it rolls over the film's nuclei. An atom is on the face where that is negative, shallow down to 2.15 Å, and deep from there to 4.3 Å.", "search": "PET-MAD relaxed 64 layers on the lone atom's sites, and DFT 3 of them. The layer is the lowest whose atoms all stay apart and on the face. The atom that goes under is PET-MAD's most weakly bound, among those whose removal moves no other by over 0.9 Å, if there are any. PET-MAD relaxed 163 starts of that atom, on the face and under it, and found 31 minima that leave the other atoms on their sites. DFT relaxed the lowest few of each zone. A zone's state is the lowest that ended there. Any structure in which whole planes of the film had slid was set aside, even if lower, since these values are for the unfaulted film. PET-MAD then tried 54 bands between near minima, and 48 pushes of the atom. A top is the highest saddle that DFT converged on the lowest route that was found between two states, and was followed down on both sides. A route may begin at any site on the face whose depth is less than −0.8 Å, since moves along the face are taken to be easier. A lower state or route may exist, and a hop this near the face needn't have the bulk's barrier. Last, as a test, each buried state with a film atom over 0.6 Å off its clean site was shaken at random, by about 0.08 Å an atom, and relaxed again. One such shake can miss an unstable state.", "known_errors": ["Our check against measurements, mostly quoted ones, had only lone atoms in pure metals, with no halogen and only two on a lattice site. It added the interstitials' zero-point energies. For the deepest H's energy against the enthalpy of solution in the bulk, in 14 cases (H), rev-vdW-DF2 was off by a mean 0.11 eV (24% of their mean size), and by 21% in the changes between them, which met our mark. The first figure is 42% in RPBE, 52% in BEEF-vdW and 23% in r²SCAN+rVV10. For the face's state against the deepest, beside the enthalpy of segregation, in 15 cases (C, S, Si and H), rev-vdW-DF2 was off by a mean 0.29 eV (23% of their mean size), and by 56% in the changes between them, which missed our mark. The first figure is 25% in RPBE, 25% in BEEF-vdW and 30% in r²SCAN+rVV10. Those on a lattice site were off by 0.70 eV (50%) and 0.75 eV (79%), against measurements that we had marked beforehand as weak.", "For the barriers against measured ones, most of which are of diffusion in the bulk and were set beside the inner hop's, in 15 cases (C, H, N and O), rev-vdW-DF2 was off by a mean 0.24 eV (18% of their mean size), and by 34% in the changes between them, which missed our mark. The first figure is 17% in RPBE, 19% in BEEF-vdW and 19% in r²SCAN+rVV10.", "In random samples, the differences between a case's states and tops moved by a mean 0.01 eV (1% of their mean size) and at most 0.10 eV, in 174 cases, with two more k-points each way in rev-vdW-DF2. Lone atoms' formation energies then moved by a mean 0.01 eV (1% of their mean size) and at most 0.14 eV, in 171 cases. The Bader charges' grid wasn't tested.", "Our DFT code, a second code with its own datasets, differed on the energies between states and tops by a mean 0.02 eV (1% of their mean size) and at most 0.14 eV, in 122 cases, and in r²SCAN+rVV10 by a mean 0.02 eV (1% of their mean size) and at most 0.15 eV, in 122 cases. It didn't repeat the formation energies.", "On lattice sites, a larger slab moved those differences in rev-vdW-DF2 by a mean 0.11 eV (13% of their mean size) and at most 0.53 eV, in 18 cases, and the formation energies by a mean 0.09 eV (5% of their mean size) and at most 0.59 eV, in 20 cases.", "Between the atoms, a larger slab moved those differences in rev-vdW-DF2 by a mean 0.08 eV (4% of their mean size) and at most 0.37 eV, in 9 cases, and the formation energies by a mean 0.05 eV (4% of their mean size) and at most 0.20 eV, in 9 cases.", "With three times the starts, on the same potential, 1 of 119 states and 1 of 15 tops were new or over 0.05 eV lower."], "states": {"on the face": {"mean_formation_energy_eV": {"from": "HF less ½ H2, in the gas", "rev-vdW-DF2": -1.73, "RPBE": -1.42, "BEEF-vdW": -1.72, "r²SCAN+rVV10": -1.82, "range": "0.40 eV, 24% of their mean size", "signs": "agree"}, "in_rev-vdW-DF2": {"depth_Å": -1.55, "height_over_the_clean_face's_outermost_atoms_Å": 1.55, "nearest_neighbours_Å": {"Al": [1.86, 1.94]}, "nearest_other_guest_Å": 2.86, "bader_charge_e": -0.91, "largest_move_of_a_film_atom_Å": 0.8, "strain_energy_of_the_film_without_its_guests_on_the_structures_mesh_eV": 2.35, "wavenumbers_cm-1": "137 208 400", "it_and_its_neighbours_Å": "F 0.00 0.00 1.55; Al 0.86 -0.86 0.14; Al -1.07 1.07 0.33; F -3.20 -0.91 1.81; F 0.90 3.20 1.81; F -2.02 2.02 1.57; F -2.03 -3.90 1.53; F 3.89 2.03 1.53; F 3.89 -3.90 1.53"}}, "shallow": {"energy_over_that_on_the_face_eV": {"rev-vdW-DF2": 2.48, "RPBE": 2.65, "BEEF-vdW": 2.46, "r²SCAN+rVV10": 2.5, "range": "0.19 eV, 8% of their mean size", "signs": "agree"}, "in_rev-vdW-DF2": {"depth_Å": 1.03, "height_over_the_clean_face's_outermost_atoms_Å": 0.02, "nearest_neighbours_Å": {"Al": [1.7]}, "nearest_other_guest_Å": 2.45, "bader_charge_e": -0.84, "largest_move_of_a_film_atom_Å": 1.71, "strain_energy_of_the_film_without_its_guests_on_the_structures_mesh_eV": 3.43, "wavenumbers_cm-1": "177 198 596", "it_and_its_neighbours_Å": "F 0.00 0.00 0.02; Al 0.14 -0.14 1.70; F 0.20 4.02 1.88; F -4.02 -0.20 1.88; F 1.43 -1.43 1.73; F 1.46 1.13 1.77; F -1.13 -1.46 1.77; F -1.16 1.17 1.83"}}, "deep": {"energy_over_that_on_the_face_eV": {"rev-vdW-DF2": 4.98, "RPBE": 5.11, "BEEF-vdW": 5.09, "r²SCAN+rVV10": 5.12, "range": "0.14 eV, 3% of their mean size", "signs": "agree"}, "in_rev-vdW-DF2": {"depth_Å": 2.24, "height_over_the_clean_face's_outermost_atoms_Å": -2.16, "nearest_neighbours_Å": {"Al": [1.87, 1.87], "Ru": [2.09, 2.09]}, "nearest_other_guest_Å": 3.71, "bader_charge_e": -0.94, "largest_move_of_a_film_atom_Å": 0.91, "strain_energy_of_the_film_without_its_guests_on_the_structures_mesh_eV": 4.2, "wavenumbers_cm-1": "333 378 444", "it_and_its_neighbours_Å": "F 0.00 0.00 -2.16; Al -1.23 -1.23 -2.86; Al 1.19 1.20 -2.98; Ru 1.31 -1.26 -1.14; Ru -1.27 1.31 -1.15; F 1.08 -3.26 2.00; F -3.26 1.08 2.00; F 2.40 -0.15 1.71; F 2.43 2.43 1.69; F -0.12 -0.12 1.54; F -0.15 2.40 1.70"}}}, "barriers": {"rates": "By transition-state theory for one atom, at kT/h over the highest in free energy of the top and the two states, with no tunnelling or count of equivalent paths. Only that atom vibrates, harmonically and as in rev-vdW-DF2, with modes under 50 cm⁻¹ raised to that. At a top it has the two modes across its own motion.", "°C": [200, 300, 400], "from the face to the shallow state": {"route": "PET-MAD's route has 2 saddles, of which DFT tried the highest 1.", "inward": {"barrier_eV": {"rev-vdW-DF2": 2.54, "RPBE": 2.66, "BEEF-vdW": 2.48, "r²SCAN+rVV10": 2.57, "range": "0.18 eV, 7% of their mean size"}, "rev-vdW-DF2_zero_point_change_to_the_top_eV": 0.0, "rev-vdW-DF2_prefactor_at_300_°C_per_s": "2.9e+12", "log10_rate_constant_per_s": {"rev-vdW-DF2": [-14.6, -9.9, -6.5], "RPBE": [-15.9, -10.9, -7.4], "BEEF-vdW": [-14.0, -9.4, -6.1], "r²SCAN+rVV10": [-14.9, -10.1, -6.8], "range": [1.9, 1.5, 1.3]}}, "outward": {"no_single_barrier_or_rate": "On PET-MAD the route passes a minimum 1.8 eV under this state, at a depth of -1.0 Å, from which it has to climb 1.0 eV. If it is that deep, it would hold the atom, and the top's height wouldn't give the time that this way takes.", "top_over_this_state_eV": {"rev-vdW-DF2": 0.05, "RPBE": 0.01, "BEEF-vdW": 0.02, "r²SCAN+rVV10": 0.07, "range": "0.06 eV, of values near zero"}}, "top_in_rev-vdW-DF2": {"depth_Å": 0.94, "height_over_the_clean_face's_outermost_atoms_Å": 0.07, "nearest_neighbours_Å": {"Al": [1.7]}, "nearest_other_guest_Å": 2.49, "bader_charge_e": -0.84, "largest_move_of_a_film_atom_Å": 1.75, "strain_energy_of_the_film_without_its_guests_on_the_structures_mesh_eV": 3.45, "wavenumbers_cm-1": "222 528", "it_and_its_neighbours_Å": "F 0.00 0.00 0.07; Al 0.21 -0.21 1.75; F 0.24 4.00 1.88; F -4.00 -0.24 1.88; F 1.49 -1.49 1.75; F 1.59 1.07 1.73; F -1.07 -1.59 1.73; F -1.00 1.00 2.12"}, "minima_on_its_two_sides_in_rev-vdW-DF2": {"outer": {"is": "with a further guest on another site", "depth_Å": -1.04, "eV_against_the_top_on_the_structures_mesh": -2.18}, "inner": {"is": "shallow", "depth_Å": 1.03, "eV_against_the_top_on_the_structures_mesh": -0.04}}}, "from the shallow state to the deep state": "Unknown, which doesn't show that it's high. The search hadn't ended after 157 DFT calculations."}, "doubts": ["Some of these results are doubtful; see the notes after them."], "notes_on_the_results": {"doubts": ["The top before the shallow state is mainly a motion of other atoms than the one that goes in, so its prefactors are rough."]}, "run_times": ["rev-vdW-DF2 single points on a crystal at several volumes in VASP (2 atoms): 379 s on 16 vCPUs (AMD EPYC).", "RPBE single points on a crystal at several volumes in VASP (2 atoms): 29 s on 16 vCPUs (AMD EPYC).", "BEEF-vdW single points on a crystal at several volumes in VASP (2 atoms): 378 s on 16 vCPUs (AMD EPYC).", "r²SCAN+rVV10 single points on a crystal at several volumes in VASP (2 atoms): 96 s on 16 vCPUs (AMD EPYC).", "a search with the learned potential PET-MAD, 11 runs (72 to 79 atoms): 23 to 5,919 s each on 16 vCPUs (AMD EPYC, Intel Xeon).", "rev-vdW-DF2 relaxation of a slab in VASP, with the learned potential PET-MAD choosing the steps, 16 runs (72 to 79 atoms): 543 to 4,421 s each on 16 vCPUs (AMD EPYC, Intel Xeon).", "rev-vdW-DF2 single point on a slab in VASP, with Bader's charges by critic2, 10 runs (72 to 79 atoms): 734 to 2,369 s each on 16 vCPUs (AMD EPYC, Intel Xeon).", "RPBE, BEEF-vdW and r²SCAN+rVV10 single points on a slab in VASP, 8 runs (72 to 79 atoms): 2,734 to 4,441 s each on 16 vCPUs (AMD EPYC, Intel Xeon).", "rev-vdW-DF2 test for spin in VASP (72 atoms): 2,073 s on 16 vCPUs (AMD EPYC).", "rev-vdW-DF2 test for spin, force constants of a guest, and single point without it in VASP, 7 runs (79 atoms): 1,993 to 3,987 s each on 16 vCPUs (AMD EPYC, Intel Xeon).", "rev-vdW-DF2 search for a saddle in VASP, with the learned potential PET-MAD choosing the steps, 4 runs (79 atoms): 2,344 to 2,850 s each on 16 vCPUs (AMD EPYC).", "rev-vdW-DF2 relaxations from a saddle's two sides in VASP, with the learned potential PET-MAD choosing the steps, 2 runs (79 atoms): 3,483 to 4,992 s each on 16 vCPUs (AMD EPYC, Intel Xeon).", "rev-vdW-DF2 band between two minima in VASP, with the learned potential PET-MAD choosing the steps, 2 runs (79 atoms): 6,667 to 29,065 s each on 32 vCPUs (AMD EPYC, Intel Xeon).", "rev-vdW-DF2 relaxation of a molecule, and its single points in four functionals, in VASP, 2 runs (2 atoms): 132 to 278 s each on 16 vCPUs (AMD EPYC, Intel Xeon)."]}